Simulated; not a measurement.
{"material": "amorphous SiO₂/largely crystalline HfO₂ with an oxide layer of 75% Mg and 25% Sc", "family": "dipole layers between amorphous silica and largely crystalline hafnia", "design": {"dopant": "Mg", "codopant": "Sc", "share": 25}, "added_cations_1e14_per_cm2": {"Mg": 5.44, "Sc": 1.81}, "method": "Learned potentials made this structure. NEP89 quenched the two films, and PET-MAD relaxed them, and then, with every mass set to 25 u, melted the middle of the stack at 5000 K, held it at 3200 K for 4.5 ps, cooled it to 1400 K in 9 ps and then to 100 K, and relaxed it. r²SCAN at 500 eV (PAW, Γ point, dipole correction) then relaxed it for up to 12 steps, towards 0.12 eV/Å. Atoms tagged 0 stayed where the potentials put them, and those tagged 2 moved as one body. The undoped stacks' and crystalline oxides' values were calculated beforehand in the DFT code, with the same PAW files. A threshold shift is the vacuum step of a blank, which is the same stack with a layer of HfO₂, less this stack's.", "check_against_measurements": "This method missed its check: for six elements, differences between mean shifts were 0.32 V off, where 0.25 was allowed and predicting no change gives 0.44. That supports a large change's direction, and not its size. The other quantities are unchecked. Measured with Sc alone, in other stacks: −0.05 V for a whole film of its oxide, with fixed charge taken out (Adachi et al., ECS Transactions 11(4), 157, 2007).", "limits": "There is no silicon channel, gate metal or fixed charge, and the layer was put at the interface by hand. The potentials have no explicit long-range electrostatics. PET-MAD's energies favour large dipoles more than r²SCAN's do, so it probably exaggerates differences between layers. The slab's free faces can set its gap. The melt's height is fixed by an assumed volume for each oxide, which the added thickness mostly repeats.", "note": "This is one small glass. Its step scatters from glass to glass by 0.6 to 1.2 V, depending on the layer, so only the mean of many is a prediction. A state's shares are as the DFT code divides it among the atoms, and another division would give other shares.", "zero_of_the_shifts": "The blank only adds HfO₂ to HfO₂, which should shift nothing, yet its vacuum step lies 0.26 ± 0.05 V from that of the stack with no layer, for an unknown cause. So the zero of these shifts is unsure by about that much, and those from the blank were mostly more negative than the measured ones.", "threshold_shift_of_all_cells_V": {"mean": -0.385, "standard_error": 0.079, "cells": 128, "mean_from_the_stack_with_no_layer": -0.121}, "r2SCAN": {"vacuum_step_hafnia_less_silica_eV": -0.847, "slab_gap_eV": 4.042, "highest_filled_state_shares": {"Si": 0.0, "O": 0.96, "Hf": 0.04, "Sc": 0.0, "Mg": 0.0}, "lowest_empty_state_shares": {"Si": 0.01, "O": 0.45, "Hf": 0.46, "Sc": 0.06, "Mg": 0.01}, "threshold_shift_V": -1.555, "largest_force_left_eV_per_angstrom": 0.114, "dopants": {"Mg": {"effective_coordination_number": 4.32, "oxygen_bond_angstrom": 2.043, "share_of_its_oxygens_on_Si": 0.85, "share_of_its_oxygens_on_Hf": 0.4}, "Sc": {"effective_coordination_number": 5.15, "oxygen_bond_angstrom": 2.099, "share_of_its_oxygens_on_Si": 0.33, "share_of_its_oxygens_on_Hf": 0.67}}, "Si_O_Si_bridges": 39, "oxygens_on_one_Si": 18, "O_O_bonds": 0}, "structure_from_the_learned_potentials": {"cell_angstrom": [10.5, 10.5, 28.0], "elements": "Si O O O O O Si Si Si O O Si O O O O Si O Si O O Si Si O O O Si O O Si O O Si Si O Si O Si O O Si Si Si O O O O O Si O O O O O O O O O Si O O O Si O Si O Si O O O Si O Hf Hf Hf O O O O O O O O O O O O Hf Hf Hf O O Hf Hf Hf O Hf Hf O Hf Hf O O O O O Hf O O O Hf Hf O Hf O O O Hf O Hf O O O O O O O O Hf O O O O O O Hf Hf Hf O Hf O O O O Sc O Mg Mg O Mg O O Mg O Sc Mg O O Mg O O", "tags": "11100010111010010101100000010100011110001100100101010010101101101001010122221122211221111112112221212121112211112111221221111222221221212221112211111111111111111", "positions_angstrom": [[7.995, 5.123, 11.062], [8.959, 5.311, 9.782], [6.95, 1.468, 10.197], [1.648, 9.165, 5.534], [3.771, 7.743, 5.156], [7.476, 1.032, 5.797], [5.053, 3.702, 14.346], [8.667, 5.42, 8.21], [4.739, 8.588, 15.955], [2.213, 1.288, 15.09], [6.406, 4.974, 10.677], [5.131, 8.196, 5.943], [1.332, 9.011, 10.694], [7.151, 5.95, 8.09], [3.136, 3.356, 7.099], [10.231, 6.552, 13.429], [9.757, 3.975, 6.188], [8.528, 3.798, 11.802], [4.71, 3.02, 7.071], [3.756, 4.745, 11.115], [1.908, 4.29, 9.304], [0.182, 9.459, 6.15], [2.316, 7.725, 5.852], [6.136, 0.165, 7.819], [9.752, 8.157, 5.812], [8.655, 4.036, 7.376], [6.038, 0.501, 6.259], [2.248, 7.288, 12.378], [9.465, 2.635, 5.382], [2.273, 4.178, 10.883], [4.958, 1.707, 6.133], [1.26, 6.576, 5.433], [10.224, 6.617, 5.998], [2.706, 8.265, 11.126], [5.644, 3.897, 12.796], [5.189, 5.126, 11.753], [7.896, 7.907, 14.091], [5.891, 5.716, 7.101], [1.317, 1.88, 8.401], [0.708, 3.971, 6.905], [4.861, 10.435, 11.485], [5.758, 1.232, 9.105], [0.189, 0.71, 8.559], [9.818, 6.382, 7.569], [1.045, 0.516, 12.581], [0.458, 9.828, 7.726], [9.933, 0.17, 5.434], [4.626, 0.383, 9.917], [9.016, 1.282, 6.15], [1.919, 2.771, 11.535], [6.062, 6.858, 5.927], [10.329, 0.528, 10.124], [9.345, 1.273, 7.771], [4.539, 5.926, 7.993], [3.424, 7.546, 9.849], [2.402, 7.455, 7.462], [8.056, 6.446, 12.007], [9.585, 5.311, 5.259], [8.593, 6.547, 13.55], [5.089, 6.503, 12.539], [4.741, 8.423, 7.514], [3.687, 9.334, 11.793], [1.226, 6.128, 12.956], [5.104, 2.772, 8.616], [0.376, 10.108, 11.402], [5.697, 9.625, 5.436], [1.774, 3.389, 7.97], [1.066, 5.098, 11.66], [5.662, 4.224, 6.501], [4.377, 2.139, 17.129], [3.788, 7.325, 8.269], [6.265, 9.62, 11.711], [4.422, 4.51, 22.404], [7.922, 9.763, 22.422], [6.172, 1.846, 21.308], [7.922, 0.731, 21.03], [3.529, 3.258, 14.233], [7.69, 1.4, 17.576], [6.174, 8.468, 22.792], [4.423, 3.257, 20.819], [7.926, 8.512, 20.837], [2.074, 5.518, 14.171], [4.69, 1.2, 12.449], [6.17, 5.658, 22.837], [6.169, 0.412, 22.844], [9.202, 1.755, 15.617], [6.124, 2.678, 19.173], [2.905, 6.155, 17.7], [6.092, 1.219, 16.391], [6.441, 5.814, 16.476], [4.978, 5.302, 17.843], [4.422, 0.73, 21.022], [9.754, 5.856, 17.478], [1.164, 3.419, 18.715], [4.422, 9.764, 22.419], [0.922, 0.731, 21.023], [0.922, 4.512, 22.41], [8.062, 3.067, 18.722], [4.424, 8.51, 20.836], [9.838, 0.732, 17.264], [7.92, 4.51, 22.408], [10.347, 4.576, 15.987], [2.672, 0.414, 22.84], [7.702, 4.386, 17.2], [9.764, 9.841, 15.253], [1.258, 10.141, 17.704], [2.674, 7.1, 21.317], [9.668, 3.218, 22.783], [9.734, 1.832, 19.081], [6.164, 2.715, 15.043], [4.304, 3.47, 18.727], [0.739, 8.398, 18.683], [9.675, 8.471, 22.793], [8.19, 8.813, 15.999], [8.282, 6.858, 16.653], [2.526, 7.489, 19.145], [7.923, 5.986, 21.024], [9.671, 1.849, 21.312], [6.098, 7.889, 16.602], [9.674, 7.101, 21.318], [2.674, 5.659, 22.837], [9.237, 9.363, 17.724], [9.788, 7.103, 19.171], [3.603, 7.433, 16.286], [2.711, 2.05, 19.081], [2.673, 3.219, 22.775], [0.917, 3.258, 20.826], [9.673, 0.414, 22.844], [2.672, 1.847, 21.306], [7.922, 3.258, 20.822], [2.697, 4.725, 19.288], [9.672, 5.659, 22.838], [0.924, 5.983, 21.023], [0.966, 6.914, 17.22], [0.922, 8.509, 20.836], [9.84, 0.777, 13.858], [0.922, 9.765, 22.418], [6.173, 7.101, 21.316], [6.171, 3.216, 22.777], [2.674, 0.924, 16.929], [9.823, 4.349, 18.788], [2.329, 4.316, 16.984], [4.423, 5.983, 21.019], [2.672, 8.471, 22.79], [1.641, 3.557, 15.233], [0.959, 2.165, 17.098], [2.824, 1.627, 13.077], [7.943, 0.037, 11.339], [9.521, 9.644, 12.125], [6.882, 2.478, 11.997], [7.976, 5.332, 14.438], [6.871, 10.189, 15.505], [6.153, 8.155, 12.992], [4.396, 10.093, 16.561], [8.988, 3.638, 14.983], [10.461, 3.296, 11.944], [0.058, 2.915, 13.832], [8.257, 1.332, 12.846], [3.797, 6.668, 14.165], [4.789, 8.435, 14.358], [5.147, 5.202, 15.038]]}, "structure_after_r2SCAN": {"cell_angstrom": [10.5, 10.5, 28.0], "elements": "Si O O O O O Si Si Si O O Si O O O O Si O Si O O Si Si O O O Si O O Si O O Si Si O Si O Si O O Si Si Si O O O O O Si O O O O O O O O O Si O O O Si O Si O Si O O O Si O Hf Hf Hf O O O O O O O O O O O O Hf Hf Hf O O Hf Hf Hf O Hf Hf O Hf Hf O O O O O Hf O O O Hf Hf O Hf O O O Hf O Hf O O O O O O O O Hf O O O O O O Hf Hf Hf O Hf O O O O Sc O Mg Mg O Mg O O Mg O Sc Mg O O Mg O O", "tags": "11100010111010010101100000010100011110001100100101010010101101101001010122221122211221111112112221212121112211112111221221111222221221212221112211111111111111111", "positions_angstrom": [[7.988, 5.025, 11.022], [8.974, 5.234, 9.763], [6.93, 1.414, 10.186], [1.648, 9.165, 5.534], [3.771, 7.743, 5.156], [7.476, 1.032, 5.797], [5.035, 3.579, 14.241], [8.667, 5.42, 8.21], [4.743, 8.47, 15.861], [2.207, 1.144, 14.964], [6.411, 4.894, 10.599], [5.131, 8.196, 5.943], [1.315, 8.93, 10.602], [7.151, 5.95, 8.09], [3.136, 3.356, 7.099], [10.224, 6.474, 13.387], [9.757, 3.975, 6.188], [8.508, 3.702, 11.774], [4.71, 3.02, 7.071], [3.752, 4.663, 11.055], [1.884, 4.292, 9.291], [0.182, 9.459, 6.15], [2.316, 7.725, 5.852], [6.136, 0.165, 7.819], [9.752, 8.157, 5.812], [8.655, 4.036, 7.376], [6.038, 0.501, 6.259], [2.221, 7.233, 12.33], [9.465, 2.635, 5.382], [2.266, 4.11, 10.856], [4.958, 1.707, 6.133], [1.26, 6.576, 5.433], [10.224, 6.617, 5.998], [2.684, 8.221, 11.095], [5.634, 3.805, 12.701], [5.192, 5.04, 11.671], [7.889, 7.821, 14.007], [5.891, 5.716, 7.101], [1.317, 1.88, 8.401], [0.708, 3.971, 6.905], [4.85, 10.367, 11.427], [5.738, 1.221, 9.096], [0.189, 0.71, 8.559], [9.818, 6.382, 7.569], [1.045, 0.386, 12.513], [0.458, 9.828, 7.726], [9.933, 0.17, 5.434], [4.59, 0.365, 9.877], [9.016, 1.282, 6.15], [1.912, 2.68, 11.456], [6.062, 6.858, 5.927], [10.329, 0.502, 10.11], [9.345, 1.273, 7.771], [4.539, 5.926, 7.993], [3.448, 7.515, 9.846], [2.402, 7.455, 7.462], [8.06, 6.362, 11.938], [9.585, 5.311, 5.259], [8.586, 6.461, 13.48], [5.087, 6.418, 12.452], [4.741, 8.423, 7.514], [3.634, 9.319, 11.758], [1.22, 6.056, 12.917], [5.104, 2.772, 8.616], [0.358, 10.005, 11.332], [5.697, 9.625, 5.436], [1.774, 3.389, 7.97], [1.063, 5.012, 11.64], [5.662, 4.224, 6.501], [4.363, 2.03, 16.963], [3.788, 7.325, 8.269], [6.231, 9.508, 11.601], [4.428, 4.368, 22.243], [7.928, 9.62, 22.261], [6.178, 1.703, 21.146], [7.928, 0.588, 20.869], [3.513, 3.141, 14.114], [7.706, 1.262, 17.451], [6.18, 8.326, 22.63], [4.429, 3.115, 20.658], [7.932, 8.369, 20.676], [2.085, 5.433, 14.107], [4.739, 1.125, 12.407], [6.176, 5.515, 22.676], [6.175, 0.269, 22.682], [9.198, 1.649, 15.513], [6.124, 2.538, 18.994], [2.906, 6.017, 17.562], [6.091, 1.096, 16.289], [6.457, 5.692, 16.336], [4.988, 5.164, 17.698], [4.428, 0.587, 20.861], [9.761, 5.726, 17.338], [1.168, 3.286, 18.568], [4.428, 9.622, 22.258], [0.928, 0.589, 20.862], [0.928, 4.369, 22.248], [8.068, 2.933, 18.567], [4.43, 8.367, 20.674], [9.857, 0.594, 17.136], [7.927, 4.367, 22.246], [10.35, 4.444, 15.846], [2.678, 0.272, 22.679], [7.706, 4.244, 17.034], [9.756, 9.723, 15.162], [1.262, 10.008, 17.576], [2.68, 6.958, 21.155], [9.675, 3.076, 22.621], [9.751, 1.705, 18.934], [6.159, 2.585, 14.911], [4.305, 3.345, 18.569], [0.748, 8.258, 18.536], [9.681, 8.328, 22.632], [8.165, 8.699, 15.923], [8.294, 6.737, 16.522], [2.537, 7.351, 18.997], [7.929, 5.843, 20.863], [9.677, 1.706, 21.15], [6.098, 7.764, 16.506], [9.68, 6.959, 21.156], [2.68, 5.516, 22.676], [9.241, 9.233, 17.615], [9.792, 6.971, 19.014], [3.602, 7.317, 16.168], [2.712, 1.91, 18.922], [2.679, 3.076, 22.614], [0.924, 3.116, 20.664], [9.679, 0.271, 22.683], [2.678, 1.705, 21.144], [7.928, 3.116, 20.661], [2.697, 4.595, 19.155], [9.678, 5.516, 22.676], [0.93, 5.84, 20.862], [0.976, 6.769, 17.079], [0.929, 8.366, 20.674], [9.853, 0.664, 13.784], [0.928, 9.622, 22.257], [6.179, 6.958, 21.154], [6.177, 3.074, 22.615], [2.681, 0.786, 16.805], [9.829, 4.214, 18.633], [2.342, 4.166, 16.862], [4.43, 5.841, 20.857], [2.678, 8.328, 22.628], [1.624, 3.412, 15.126], [0.958, 2.035, 16.945], [2.829, 1.504, 12.992], [7.92, -0.072, 11.282], [9.503, 9.508, 12.019], [6.864, 2.356, 11.995], [7.955, 5.239, 14.35], [6.854, 10.076, 15.395], [6.153, 8.058, 12.907], [4.395, 9.964, 16.478], [8.97, 3.523, 14.86], [10.443, 3.176, 11.853], [0.054, 2.784, 13.727], [8.268, 1.217, 12.776], [3.801, 6.573, 14.084], [4.794, 8.34, 14.263], [5.133, 5.074, 14.932]]}, "run_times": ["melt and quench of 2 cells with the learned potential PET-MAD, 64 runs (161 atoms): 1,972 to 5,791 s each on 4 vCPUs (AMD EPYC, Intel Xeon).", "r²SCAN relaxation, 128 runs (161 atoms): 85 to 767 s each on 16 vCPUs (AMD EPYC, Intel Xeon).", "HSE06 single point, 4 runs (161 atoms): 411 to 1,130 s each on 16 vCPUs (AMD EPYC, Intel Xeon)."]}